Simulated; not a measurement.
{"formula": "Pb2VO2(SeO3)2Cl", "space_group": "P2_1", "property": "relaxed structure and ground state", "method": {"name": "PBEsol", "program": "dft", "in_general": "The crystal is relaxed with density functional theory in a plane-wave PAW code, using PBEsol, a GGA functional, with spin. DFT starts from a learned potential's guess (PET-MAD or PET-OMat) where that lies near the starting structure, and from the starting structure too where the guess goes far. A few collinear magnetic orders are tried wherever a moment survives, and the relaxation keeps the starting symmetry unless such an order lowers it. All this is at 0 K, for perfectly ordered crystals, without zero-point energy, spin–orbit coupling, a Hubbard U or long-range dispersion forces.", "caveats": ["Spin–orbit coupling, which is left out, may narrow or close this gap. In our tests on 186 insulators with lead, pooled over methods from PBE and r²SCAN to hybrids and G₀W₀, it took 0.3 eV off the gap in the median, and up to 1.4."]}, "values": {"volume_Å3_per_atom": 15.55, "density_g_per_cm3": 6.0, "formation_energy_eV_per_atom": -1.388, "band_gap_eV": 1.38, "least_direct_gap_eV": 1.48, "magnetic_order": "none"}, "structure": {"cell": {"a": 8.338, "b": 5.277, "c": 10.652, "beta": 111.73}, "sites": [["Pb", "2a", 0.176, 0, 0.1909], ["Pb", "2a", 0.2989, 0.4607, 0.5068], ["V", "2a", 0.3519, 0.4832, 0.9414], ["Se", "2a", 0.131, 0.9699, 0.8047], ["Se", "2a", 0.4905, 0.4539, 0.272], ["Cl", "2a", 0.1286, 0.9472, 0.4522], ["O", "2a", 0.0837, 0.4167, 0.2598], ["O", "2a", 0.1325, 0.2489, 0.8884], ["O", "2a", 0.1868, 0.7479, 0.9394], ["O", "2a", 0.324, 0.3817, 0.1245], ["O", "2a", 0.3359, 0.5351, 0.7861], ["O", "2a", 0.4198, 0.7155, 0.332], ["O", "2a", 0.4394, 0.2304, 0.3713], ["O", "2a", 0.4704, 0.1609, 0.9626]], "relaxed_in": "PBEsol", "starting_structure": "a measured one from the Crystallography Open Database", "before_relaxation": {"space_group": "P2_1", "cell": {"a": 8.333, "b": 5.317, "c": 10.71, "beta": 111.7}, "sites": [["Pb", "2a", 0.1767, 0, 0.1829], ["Pb", "2a", 0.2927, 0.458, 0.5025], ["V", "2a", 0.3467, 0.4774, 0.9432], ["Se", "2a", 0.125, 0.9668, 0.808], ["Se", "2a", 0.4919, 0.4532, 0.2748], ["Cl", "2a", 0.1195, 0.9442, 0.4466], ["O", "2a", 0.0885, 0.4186, 0.2591], ["O", "2a", 0.1312, 0.2324, 0.8981], ["O", "2a", 0.174, 0.7419, 0.9349], ["O", "2a", 0.3269, 0.3834, 0.1282], ["O", "2a", 0.3293, 0.5123, 0.7878], ["O", "2a", 0.424, 0.7131, 0.3324], ["O", "2a", 0.4433, 0.233, 0.3738], ["O", "2a", 0.4784, 0.1561, 0.9692]]}}, "measured": ["Measured at an unlisted temperature: a = 8.333 Å, b = 5.317 Å, c = 10.710 Å and β = 111.70° (Cao et al., Inorganic Chemistry, 2014; COD 4340646). The relaxed volume is 1.2% smaller. In the measured cell, the relaxed fractional coordinates put every atom within 0.13 Å of its measured place."], "notes_on_the_results": {"notes": ["Relaxed Pb₂VO₂(SeO₃)₂Cl: space group P2_1, 28 atoms in the primitive cell, 15.55 Å³ per atom, 6.00 g/cm³", "Neighbours: Pb1 has 7 O at 2.53 to 3.11 Å and 1 Cl at 2.97 Å [2 more O at 3.32 to 3.37 Å]. Pb2 has 6 O at 2.49 to 2.90 Å and 2 Cl at 2.89 and 3.01 Å. V has 6 O at 1.63 to 2.12 Å [VO₆ octahedron, uneven bonds, angles 74 to 104°]. Se1 and Se2 have 3 O at 1.69 to 1.78 Å [SeO₃ trigonal pyramid]. Cl has 3 Pb (1 at 2.89, 1 at 2.97 and 1 at 3.01 Å). O1 has 1 Se at 1.69 Å and 2 Pb at 2.53 and 2.59 Å. O2 and O4 have 1 Se at 1.71 to 1.72 Å, 1 V at 2.10 to 2.12 Å (Se–O–V 117 to 119°) and 1 Pb at 2.59 to 2.73 Å. O3 has 1 Se at 1.78 Å, 1 V at 1.96 Å (Se–O–V 117°) and 2 Pb at 3.02 and 3.11 Å. O5 has 1 V at 1.63 Å and 1 Pb at 2.90 Å (V–O–Pb 163°). O6 and O7 have 1 Se at 1.72 to 1.74 Å and 3 Pb at 2.49 to 2.77 Å. O8 has 2 V at 1.73 and 1.94 Å (146° apart). The shortest Pb–Se distance is 3.42 Å, V–V 3.51 Å and Pb–Pb 3.97 Å.", "DFT ends in this structure both from the starting structure and from a learned potential's guess.", "Formation energy: −1.388 eV per atom, from fcc Pb (space group Fm-3m), bcc V (space group Im-3m), trigonal Se (space group P3_121), Cl₂ molecules and O₂ molecules.", "Magnetism: no moments survive from a start with parallel spins.", "Band gap (PBEsol): 1.38 eV, indirect, from a point near k = (0.07, 0.42, −0.35) to Γ. The least direct gap is 1.48 eV, at the zone-boundary point k = (0, 0, 0.5). Spin–orbit coupling, which is left out, may narrow or close this gap. In our tests on 186 insulators with lead, pooled over methods from PBE and r²SCAN to hybrids and G₀W₀, it took 0.3 eV off the gap in the median, and up to 1.4. Here k is in the reciprocal axes of the conventional cell."]}, "run_times": {"this_calculation": ["The learned potential PET-OMat, first guess at the structure, which DFT may not use (28 atoms): 10 s on 4 vCPUs (Intel Xeon).", "PBEsol single point, 2 runs (28 atoms, 24 k-points, spin-polarised): 30 to 49 s each on 4 vCPUs.", "PBEsol single point (28 atoms, 96 k-points): 14 s on 16 vCPUs (AMD EPYC).", "PBEsol relaxation (28 atoms, 24 k-points, 11 steps): 27 s on 16 vCPUs (AMD EPYC).", "PBEsol relaxation (28 atoms, 12 k-points, 7 steps): 53 s on 4 vCPUs (Intel Xeon).", "PBEsol single point with band energies, 2 runs (28 atoms, 24 k-points): 9 s (bands at 26 k-points) and 20 s (bands at 58 k-points) on 16 vCPUs (AMD EPYC).", "Together these used 28 vCPU-minutes."]}}